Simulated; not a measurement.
{"formula": "K4TeO5", "space_group": "I4", "property": "electric field gradients and quadrupole couplings", "method": {"name": "r²SCAN", "program": "dft", "known_error": "In our tests on 74 crystals, 83 quadrupole couplings of various elements lay typically 10% from the measured ones, and within 25% four times in five, though small ones can be far off."}, "notes": ["The gradients are for atoms at rest. Vzz is the tensor's principal value of largest size. A coupling is the size of eQVzz/h, for the isotope's tabulated quadrupole moment Q (Stone, IAEA, INDC(NDS)-0833, 2021). A site's number counts its element's sites in the structure's order.", "Spin–orbit coupling is left out, which can move the gradients at and beside Te. In our tests it moved some heavy elements' by next to nothing, and Bi's in Bi₂Se₃ by over half.", "The remaining notes are on the crystal's structure and ground state.", "The gap in r²SCAN is typically 20 to 30% too narrow, by our tests."], "structure": {"cell": {"a": 7.995, "c": 5.589}, "sites": [["K", "8c", 0.0902, 0.2994, 0], ["Te", "2a", 0, 0, 0.4638], ["O", "2a", 0, 0, 0.1313], ["O", "8c", 0.0745, 0.2243, 0.5245]], "relaxed_in": "r²SCAN", "starting_structure": "a calculated one from the Open Quantum Materials Database"}, "values": {"sites": {"K": {"Vzz_1e21_V_per_m2": -3.43, "asymmetry": 0.68, "Vzz_axis": "at right angles to c (towards a neighbouring O)", "isotope": "39K", "quadrupole_coupling_size_MHz": 5.0, "highest_NQR_line_MHz": 2.69}, "Te": {"Vzz_1e21_V_per_m2": 5.16, "asymmetry": 0.0}, "O1": {"Vzz_1e21_V_per_m2": 12.6, "asymmetry": 0.0, "isotope": "17O", "quadrupole_coupling_size_MHz": 7.8, "highest_NQR_line_MHz": 2.34}, "O2": {"Vzz_1e21_V_per_m2": 13.5, "asymmetry": 0.44, "isotope": "17O", "quadrupole_coupling_size_MHz": 8.33, "highest_NQR_line_MHz": 2.41}}}, "ground_state": {"method": "r²SCAN", "program": "dft", "energy_above_hull_meV_per_atom": 0, "magnetic_order": "none"}, "run_times": {"this_property": ["r²SCAN single point with electric field gradients (10 atoms, 256 k-points): 28 s on 4 vCPUs (Intel Xeon)."]}}